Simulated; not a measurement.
{"property": "how strain changes a hop's barrier", "host": "monoclinic HfO2", "formula": "HfO2", "defect": "an interstitial Cu", "symbol": "Cu_i", "method": "Plane-wave PAW DFT, in a supercell of 144 sites with one k-point away from Γ, Gaussian smearing of 0.01 eV and no symmetry, at 0 K and without vibrations, dispersion or spin–orbit coupling. The starts are the lowest form and the highest saddle of the lowest path for long-range travel that a search with elastic bands had found in r²SCAN, without strain and with an older build. r²SCAN relaxed the atoms to 0.005 eV/Å without strain, and to 0.01 at each strain of the series. The saddle, to twice those forces, came from a minimum-mode search that tested its curvature and order once but not its ends, and was mostly followed by relaxations across that mode and our own Newton steps along it. HSE06 and PBEsol each moved the atoms again, without strain. Each method has its own lattice and elastic constants, and its cutoff's middle is 570 eV in r²SCAN, 510 eV in HSE06 and 510 eV in PBEsol. Each relaxed cell was searched for lower electronic states. A strained one starts from the unstrained structure and magnetic order, so another form may come lower under strain. Dipoles come from the stress less the perfect supercell's, averaged over the defect's own symmetry. Charged formation energies have Kumagai and Oba's correction, with r²SCAN's static permittivity and its slope in the strain. Their dipoles take the band edge's own slope, in place of the program's estimated offset. A barrier is a plain difference of energies.", "known_error": "This kind missed its check against measurements. The main methods missed five measured migration volumes, all small, by 93% of their mean size on average. Only one was in a host with a gap, germanium, where r²SCAN has the right sign but over twice the size. No saddle's anisotropy was checked. A migration volume can depend on the supercell's size, mostly in oxides and Ge. In r²SCAN a larger supercell changed 13 of 77 migration volumes by over 10% and 0.5 Å³, with a median of 19% among those. Ten of them were among the 32 in oxides, and two among the five in Ge.", "definitions": "Strain and stress are positive in tension. The conventional cell's a lies along x and its b in the plane of x and y, and tensors are listed as xx, yy, zz, yz, xz and xy. The elastic dipole is minus the formation energy's slope in the strain, with the atoms' chemical potentials fixed. The relaxation volume is that energy's slope in the pressure, where 1 Å³ is 6.24 meV/GPa. It's the crystal's change of volume at a fixed number of sites. An atom's listed neighbours are only its nearest, and may leave out bonds that are over about a tenth longer. A charged defect's values depend on where its electrons go, and have the Fermi level tied to the valence band's top unless they name the conduction band. Where a strain splits either edge, dipoles and slopes take its mean. The barrier is the saddle's energy over the lowest form's, which needn't lie beside it, and leaves out the defect's formation. The migration dipole is the saddle's less the mean over the lowest form's orientations, and a positive migration volume means that pressure raises the barrier. Under biaxial strain the crystal is a film on the named plane with a free face, and under uniaxial stress a bar along the named direction with free sides, both by linear elasticity.", "notes": ["This charge needn't be the stable one at a given Fermi level.", "Without strain, one such path runs only within one plane, or any equivalent one, and the search found none as low that spreads further."], "host_crystal": {"space_group": "P2_1/c", "a_b_c_Å": {"r²SCAN": [5.113, 5.182, 5.295], "HSE06": [5.127, 5.174, 5.302], "PBEsol": [5.096, 5.177, 5.271]}, "β_in_r²SCAN_degrees": 99.5, "volume_per_atom_Å3": {"r²SCAN": 11.53, "HSE06": 11.56, "PBEsol": 11.43}, "bulk_modulus_GPa": {"r²SCAN": 195, "HSE06": 209, "PBEsol": 185}, "elastic_constants_in_r²SCAN_GPa": {"C11": 346, "C12": 180, "C13": 97, "C15": 48, "C22": 431, "C23": 173, "C25": -9, "C33": 280, "C35": 8, "C44": 96, "C46": -11, "C55": 100, "C66": 142}, "band_gap_eV": {"r²SCAN": 4.59, "HSE06": 5.72, "PBEsol": 3.97}, "gap_under_pressure_meV_per_GPa": {"r²SCAN": 5.4, "HSE06": 0.4, "PBEsol": 9.3}}, "lowest_form": {"charge": 1, "net_spin_μB": 0, "structure_in_r²SCAN": {"point_group_within_0.1_Å": "1", "in_words": "One Cu lies between the sites, with 3 O at 1.89 to 1.97 Å and 3 Hf at 2.59 to 2.69 Å.", "nearest_atoms_Å": ["Cu 0.00 0.00 0.00", "O -0.74 1.29 1.17", "O 1.56 -0.88 -0.77", "O -1.28 -1.48 0.24", "Hf 1.02 0.61 -2.30", "Hf -2.52 0.13 0.92", "Hf 0.53 -2.59 0.47"]}, "Bader_charges_and_volumes_in_r²SCAN": "Cu +0.65 e and 9.8 Å³; the perfect host's Hf +2.73 e and 9.8 Å³; the perfect host's O -1.36 e and 12.4 Å³", "elastic_dipole_eV": {"r²SCAN": [5.0, 12.0, 7.4, -1.8, -1.9, 2.0], "HSE06": [5.3, 11.1, 8.6, -1.5, -2.3, 2.1], "PBEsol": [4.2, 11.4, 6.3, -1.9, -1.6, 1.9]}, "relaxation_volume_Å3": {"r²SCAN": 5.9, "HSE06": 6.1, "PBEsol": 5.3}, "relaxation_volume_with_the_Fermi_level_at_the_conduction_band_Å3": {"r²SCAN": 6.7, "HSE06": 6.2, "PBEsol": 6.8}}, "saddle": {"charge": 1, "net_spin_μB": 0, "structure_in_r²SCAN": {"point_group_within_0.1_Å": "1", "in_words": "One Cu lies between the sites, with 2 O at 1.81 to 1.84 Å, 2 O at 2.00 to 2.05 Å and 3 Hf at 2.39 to 2.54 Å. The host's other largest moves are O by 0.37 Å and Hf by 0.30 Å.", "nearest_atoms_Å": ["Cu 0.00 0.00 0.00", "O -1.72 0.46 -0.30", "O 1.05 0.71 1.33", "O 1.41 -0.33 -1.38", "O 0.45 -1.98 0.25", "Hf -0.33 -1.52 -1.81", "Hf -0.90 1.92 1.15", "Hf 2.28 -0.95 0.60"]}, "Bader_charges_and_volumes_in_r²SCAN": "Cu +0.66 e and 9.9 Å³", "elastic_dipole_eV": {"r²SCAN": [15.6, 22.4, 15.8, 7.9, 2.3, -5.4], "HSE06": [15.9, 22.5, 17.4, 8.5, 1.8, -5.7], "PBEsol": [14.3, 21.7, 14.4, 7.7, 2.7, -5.2]}, "relaxation_volume_Å3": {"r²SCAN": 12.8, "HSE06": 13.1, "PBEsol": 12.2}, "relaxation_volume_with_the_Fermi_level_at_the_conduction_band_Å3": {"r²SCAN": 13.7, "HSE06": 13.2, "PBEsol": 13.7}}, "hop": {"largest_moves_between_its_ends": "Cu by (-0.4, -1.9, 2.6) Å", "barrier_eV": {"r²SCAN": 1.87, "HSE06": 1.89, "PBEsol": 1.85}, "migration_dipole_eV": {"r²SCAN": [10.7, 10.4, 8.4, 7.9, 4.2, -5.4], "HSE06": [10.7, 11.4, 8.8, 8.5, 4.1, -5.7], "PBEsol": [10.1, 10.3, 8.1, 7.7, 4.3, -5.2]}, "migration_volume_Å3": {"r²SCAN": 7.0, "HSE06": 7.0, "PBEsol": 6.8}, "slopes_of_the_barrier": {"meV_per_%_of_biaxial_strain": {"(0 0 1)": {"r²SCAN": -117, "HSE06": -126, "PBEsol": -116}}, "meV_per_%_of_strain_under_uniaxial_stress": {"[1 0 0]": {"r²SCAN": -37, "HSE06": -32, "PBEsol": -31}}}, "classical_rates_with_an_assumed_prefactor_of_1e13_per_s": {"at_400_°C": {"log10_of_hops_per_s": {"r²SCAN": -1.0, "HSE06": -1.2, "PBEsol": -0.8}, "factor_at_1_GPa_of_pressure": {"r²SCAN": 0.47, "HSE06": 0.47, "PBEsol": 0.48}, "range_of_the_methods_in_decades": 0.3}, "at_1000_°C": {"log10_of_hops_per_s": {"r²SCAN": 5.6, "HSE06": 5.5, "PBEsol": 5.7}, "factor_at_1_GPa_of_pressure": {"r²SCAN": 0.67, "HSE06": 0.67, "PBEsol": 0.68}, "range_of_the_methods_in_decades": 0.2}}}, "agreement_of_the_methods": "Each of the defect's volumes and slopes has 3 methods. Of the 7 that aren't close to zero, they agree on every sign, and their range is a median 8% of the largest size.", "series_in_r²SCAN": {"hydrostatic_pressure": {"volume_change_%": [-1.5, 0.0, 1.5], "pressure_GPa": [2.81, 0.0, -3.03], "lowest_form": {"mean_distance_from_Cu_to_its_3_nearest_O_Å": [1.938, 1.939, 1.946]}, "saddle": {"mean_distance_from_Cu_to_its_3_nearest_O_Å": [1.885, 1.883, 1.883]}, "barrier_eV": [1.989, 1.866, 1.733]}, "biaxial_strain_on_(0 0 1)": {"strain_%": [-2.0, -1.0, 0.0, 1.0, 2.0], "stress_GPa": [-8.93, -4.41, 0.0, 4.25, 8.31], "volume_change_per_unit_strain": 1.05, "lowest_form": {"mean_distance_from_Cu_to_its_3_nearest_O_Å": [1.953, 1.941, 1.939, 1.942, 1.948]}, "saddle": {"mean_distance_from_Cu_to_its_3_nearest_O_Å": [1.864, 1.874, 1.883, 1.892, 1.901]}, "barrier_eV": [2.099, 1.982, 1.866, 1.748, 1.627]}, "uniaxial_stress_along_[1 0 0]": {"strain_%": [-1.0, 0.0, 1.0], "stress_GPa": [-2.36, 0.0, 2.48], "volume_change_per_unit_strain": 0.52, "lowest_form": {"mean_distance_from_Cu_to_its_3_nearest_O_Å": [1.932, 1.939, 1.946]}, "saddle": {"mean_distance_from_Cu_to_its_3_nearest_O_Å": [1.885, 1.883, 1.883]}, "barrier_eV": [1.898, 1.866, 1.825]}}, "run_times": ["r²SCAN relaxation and search for lower states of the perfect supercell, in the DFT code (144 atoms): 178 s on 16 vCPUs (AMD EPYC).", "r²SCAN relaxation and search for lower states, in the DFT code (145 atoms): 236 s on 16 vCPUs (AMD EPYC).", "r²SCAN relaxations and searches for lower states under strain of the perfect supercell, in the DFT code, 3 runs (144 atoms): 237 to 475 s each on 16 vCPUs (AMD EPYC).", "r²SCAN relaxations and searches for lower states under strain, in the DFT code (145 atoms): 2,032 s on 16 vCPUs (AMD EPYC).", "r²SCAN saddle search and search for lower states, in the DFT code (145 atoms): 710 s on 16 vCPUs (AMD EPYC).", "r²SCAN saddle searches and searches for lower states under strain, in the DFT code (145 atoms): 1,986 s on 16 vCPUs (AMD EPYC).", "HSE06 relaxation and search for lower states of the perfect supercell, in the DFT code (144 atoms): 42 s on one H200.", "HSE06 relaxation and search for lower states, in the DFT code (145 atoms): 45 s on one H200.", "HSE06 saddle search and search for lower states, in the DFT code (145 atoms): 49 s on one H200.", "PBEsol relaxation and search for lower states of the perfect supercell, in the DFT code (144 atoms): 105 s on 8 vCPUs (AMD EPYC).", "PBEsol relaxation and search for lower states, in the DFT code (145 atoms): 233 s on 8 vCPUs (AMD EPYC).", "PBEsol saddle search and search for lower states, in the DFT code (145 atoms): 246 s on 8 vCPUs (AMD EPYC)."]}